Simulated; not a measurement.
{"formula": "K2Sb2(SO4)F6", "space_group": "P2_1/c", "property": "refractive index and optical absorption", "method": {"name": "r²SCAN by independent particles, moved to HSE06's gap, without excitons, local fields, phonons or spin–orbit coupling", "program": "dft", "known_error": "In our tests on 54 crystals with direct gaps over 1.2 eV, it missed the refractive index measured below the gap by 3% on average, while Abbe numbers were about a quarter too high, and absorption near the edge was often only half the measured."}, "notes": ["If p, d or f levels of Sb form a band edge, spin–orbit coupling mixes them, which can shrink the spread between polarisations.", "The remaining notes are on the crystal's structure and ground state.", "The gap in r²SCAN is typically 20 to 30% too narrow, by our tests."], "caution": "Some of these results are doubtful; see the notes after them.", "values": {"refractive_index_at_long_wavelengths": 1.61, "electronic_permittivity": 2.61, "refractive_index_at_589_nm": 1.64, "refractive_index_at_589_nm_by_polarisation": {"at 35° from c": 1.58, "along b": 1.66, "at 49° from a": 1.66}, "birefringence_at_long_wavelengths": 0.071, "birefringence_at_589_nm": 0.081, "abbe_number": 42, "onset_of_direct_absorption_at_1_per_μm_eV": 5.82, "onset_above_band_gap_eV": 0.0, "onset_of_direct_absorption_at_10_per_μm_eV": 6.07, "direct_absorption_at_589_nm_per_μm": 0, "efficiency_of_an_ideal_solar_cell_0.5_μm_thick_by_direct_absorption_percent": 0.0}, "structure": {"cell": {"a": 9.146, "b": 5.725, "c": 19.16, "beta": 103.51}, "sites": [["K", "4e", 0.0212, 0.2457, 0.4273], ["K", "4e", 0.3582, 0.2409, 0.1738], ["Sb", "4e", 0.1756, 0.7524, 0.7787], ["Sb", "4e", 0.3142, 0.7208, 0.5006], ["S", "4e", 0.3666, 0.2266, 0.3779], ["O", "4e", 0.2322, 0.1271, 0.8502], ["O", "4e", 0.3531, 0.1216, 0.4468], ["O", "4e", 0.38, 0.0441, 0.3249], ["O", "4e", 0.4956, 0.6243, 0.6079], ["F", "4e", 0.0703, 0.5232, 0.2051], ["F", "4e", 0.1024, 0.716, 0.9468], ["F", "4e", 0.1367, 0.5339, 0.6968], ["F", "4e", 0.2098, 0.0194, 0.045], ["F", "4e", 0.2644, 0.555, 0.0671], ["F", "4e", 0.355, 0.6451, 0.249]], "relaxed_in": "r²SCAN", "starting_structure": "a measured one from the Crystallography Open Database"}, "ground_state": {"method": "r²SCAN", "program": "dft", "energy_above_hull_meV_per_atom": 0, "magnetic_order": "none"}, "notes_on_the_results": {"notes": ["Every transition is moved up by 0.90 eV, which makes the least direct gap 5.82 eV, as in HSE06. That is also its band gap.", "The transition across r²SCAN's least direct gap, at Γ, is allowed: its Kane energy 2|p|²/m is 1.03 eV, as a mean over polarisations.", "Some polarisation reaches 1 per μm at 5.82 eV, and at 6.14 eV all of them do, a spread of 0.33 eV. The first polarisation lies at 50° from a and the last at 34° from a, 84° apart.", "Up to 13 eV, the mean ε₂, smoothed by 0.1 eV, has peaks of 2.6 at 7.3 eV, 1.9 at 8.4 eV, 2.0 at 9.3 eV and 2.3 at 11.1 eV.", "Spin–orbit coupling, which is left out, narrows the least direct gap by 0.05 eV, and may move the onsets by as much.", "The onsets share the error of HSE06's gap. In our tests on crystals other than halides to which it gave 4 to 6 eV, HSE06 missed 14 measured band gaps by 0.4 eV on average, nearly always too narrow, and 28 edges of absorption by as much, either way."]}, "run_times": {"this_property": ["HSE06 single point with band energies (60 atoms, 6 k-points, bands at 7 k-points): 55 s on 32 vCPUs (AMD EPYC).", "r²SCAN single point with independent-particle optics (60 atoms, 18 k-points, 438 bands, k·p interpolation between the k-points): 73 s on 16 vCPUs (AMD EPYC).", "r²SCAN single point with independent-particle optics (60 atoms, 18 k-points, 1 k-point for the optics, 121 empty bands): 44 s on 16 vCPUs (AMD EPYC).", "Together these used 61 vCPU-minutes."]}}